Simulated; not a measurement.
{"formula": "K2TeF7", "space_group": "C2/c", "property": "electric field gradients and quadrupole couplings", "method": {"name": "r²SCAN", "program": "dft", "known_error": "In our tests on 74 crystals, none a known magnet or with a U, 83 quadrupole couplings lay typically 10% from the measured ones, but small ones can be far off, and in four salts with nearly degenerate d orbitals Fe's Mössbauer splittings were mostly 1.6 to 3 times too large."}, "notes": ["The gradients are for atoms at rest. Vzz is the tensor's principal value of largest size. A coupling is the size of eQVzz/h, for the isotope's tabulated quadrupole moment Q (Stone, IAEA, INDC(NDS)-0833, 2021). A site's number counts its element's sites in the structure's order.", "Spin–orbit coupling is left out, which can move the gradients at and beside Te. In our tests it moved some heavy elements' by next to nothing, and Bi's in Bi₂Se₃ by over half.", "The gradients are those of the magnetic state, whose order, uneven filling of the orbitals or slight distortion can give a site a gradient or an asymmetry that the structure's symmetry forbids. Where it makes a site's atoms differ, the largest is given. An NQR line leaves out the hyperfine field of that order, which would split it.", "The remaining notes are on the crystal's structure and ground state.", "r²SCAN can choose the wrong magnetic order, or give one to a crystal that really has none."], "caution": "The crystal's structure or ground state is in some doubt; see the notes after the results.", "values": {"sites": {"K": {"Vzz_1e21_V_per_m2": 1.5, "asymmetry": 0.67, "Vzz_axis": "at 32° to its shortest bond (to F)", "isotope": "39K", "quadrupole_coupling_size_MHz": 2.18, "highest_NQR_line_MHz": 1.17}, "Te": {"Vzz_1e21_V_per_m2": 4.07, "asymmetry": 0.48}, "F1": {"Vzz_1e21_V_per_m2": 14.8, "asymmetry": 0.02}, "F2": {"Vzz_1e21_V_per_m2": 15.6, "asymmetry": 0.13}, "F3": {"Vzz_1e21_V_per_m2": 14.3, "asymmetry": 0.15}, "F4": {"Vzz_1e21_V_per_m2": 15.3, "asymmetry": 0.11}}}, "structure": {"cell": {"a": 13.642, "b": 6.798, "c": 9.143, "beta": 129.04}, "sites": [["K", "8f", 0.1825, 0.0553, 0.2716], ["Te", "4e", 0, 0.59, 0.25], ["F", "4e", 0, 0.8856, 0.25], ["F", "8f", 0.0837, 0.3496, 0.0186], ["F", "8f", 0.1157, 0.345, 0.3888], ["F", "8f", 0.1588, 0.3399, 0.7924]], "relaxed_in": "r²SCAN", "starting_structure": "a calculated one from the Alexandria database"}, "ground_state": {"method": "r²SCAN", "program": "dft", "energy_above_hull_meV_per_atom": 69, "magnetic_order": "antiferromagnetic"}, "notes_on_the_results": {"notes": ["The remaining notes are on the crystal's structure and ground state.", "Where a spin is spread over several atoms, as here, the gap in r²SCAN was typically about half of HSE06's in our tests.", "By the formula's charges, its Te has a partly filled s shell, so in the real crystal those ions may split into two valences, and have no moments. In our tests the lowest forms of BaBiO₃, SrBiO₃ and BiO₂ had two Bi sites and no moments."]}, "run_times": {"this_property": ["r²SCAN single point with electric field gradients (20 atoms, 135 k-points, spin-polarised): 79 s on 16 vCPUs (Intel Xeon)."]}}